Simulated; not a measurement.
{"material": "amorphous Ga₀.₇La₀.₃O₁.₂₉N₀.₁₄ on GaN", "family": "amorphous insulators on GaN and silicon carbide", "design": {"channel": "GaN", "host": "Ga", "guest": "La", "share": 0.3, "nitrogen": 0.1}, "what": "one cell of amorphous Ga₀.₇La₀.₃O₁.₂₉N₀.₁₄", "formula": "Ga33La14N7O60", "method": "Quenched from the melt with the learned potential PET-MAD, which also gave the vibrations, and relaxed with its cell in r²SCAN (our DFT code). The gap with vibrations is from one snapshot, so its difference from the gap at rest is noisy. A gap is at Γ. It passes over one filled level for every 20 anions, and up to as many empty ones that are spread over fewer than ten atoms. The optical permittivity is from r²SCAN in VASP.", "check_against_measurements": {"summary": "Barriers for holes were compared with 18 photoemission values from three groups, mostly of simple oxides on GaN. A change of insulator within one group's values was 0.63 eV off, against 1.03 eV for predicting no change, but among the metal oxides alone it was hardly better than predicting no change. Barriers for electrons failed the same check (1.6 eV off, no better than no change), and oxynitrides, the interface's own dipole and the other properties are unchecked.", "properties": {"barrier for holes": {"bar": "missed, with an error in a change of 0.63 eV, where 0.5 was allowed and predicting no change gives 1.03", "least_change_taken_as_resolved": "0.65 eV"}}, "failed": {"barrier for electrons": "an error in a change of 1.63 eV, against a bar of 0.50 and 1.60 for predicting no change"}}, "known_limit": "Against 12 measured cases on GaN and SiC, ten of this method's conduction edges were within about 0.8 eV, as often high as low. MgO's was about 3 eV too low, and that of an oxide of Al and Ti 1.5 eV too high. So a change in the barrier for electrons between insulators was no better than predicting none.", "caveats": ["By our own rule, a cell is partly crystallised if its cations' strongest Bragg peak is over half a perfect crystal's. Glassy ones have 0.15 to 0.4 of it, and some lie between.", "The hybrid's gaps of these glasses can miss those of real films by about 2 eV either way. Silica's is 9.9 eV against a measured 8.9 (Afanas'ev and Stesmans, 2000), and MgO's barriers on GaN are 2.3 eV for holes and 0.1 for electrons, against a measured 1.2 and 2.8 (Supardan and colleagues, 2019)."], "quench_ps": 15.3, "partly_crystallised": false, "density_g_cm3": 5.446, "optical_permittivity_zz": 3.871, "gap_ev": {"r2scan": 2.969, "hse06": 3.922, "dielectric_dependent_pbe0": 4.725, "dielectric_dependent_pbe0_with_vibrations": 4.546}, "cations": {"Ga": {"anions_around": 4.273, "median_bond_angstrom": 1.884}, "La": {"anions_around": 6.786, "median_bond_angstrom": 2.507}}, "largest_force_left_ev_angstrom": 0.017, "structure_from_learned_potential": {"lattice_angstrom": [[11.682, 0.0, 0.0], [0.0, 11.682, 0.0], [0.0, 0.0, 11.682]], "sites_fractional": [["O", 0.1334, 0.2896, 0.1702], ["O", 0.4812, 0.9936, 0.4505], ["O", 0.79, 0.772, 0.784], ["O", 0.6558, 0.7804, 0.0832], ["Ga", 0.2537, 0.0174, 0.9291], ["Ga", 0.8953, 0.8372, 0.6762], ["Ga", 0.0425, 0.393, 0.2351], ["Ga", 0.7167, 0.8862, 0.5057], ["O", 0.3455, 0.523, 0.9551], ["La", 0.8184, 0.3804, 0.6323], ["N", 0.1622, 0.9084, 0.5208], ["Ga", 0.6284, 0.8026, 0.774], ["La", 0.3243, 0.5153, 0.492], ["N", 0.5121, 0.69, 0.8201], ["O", 0.9426, 0.2375, 0.0258], ["La", 0.4232, 0.1325, 0.3114], ["Ga", 0.5592, 0.3422, 0.4748], ["O", 0.7304, 0.5146, 0.1824], ["O", 0.5575, 0.5386, 0.0589], ["Ga", 0.8251, 0.1003, 0.6526], ["O", 0.0311, 0.7599, 0.6902], ["Ga", 0.6401, 0.3943, 0.1074], ["O", 0.1454, 0.9268, 0.2464], ["Ga", 0.6874, 0.6298, 0.0766], ["O", 0.8536, 0.5766, 0.3849], ["O", 0.6934, 0.5731, 0.6698], ["Ga", 0.9969, 0.6665, 0.1267], ["La", 0.4783, 0.8695, 0.0336], ["O", 0.124, 0.4778, 0.9425], ["O", 0.5216, 0.4894, 0.5462], ["O", 0.2099, 0.1322, 0.6187], ["N", 0.7253, 0.0403, 0.5413], ["O", 0.3382, 0.2867, 0.8098], ["Ga", 0.8089, 0.2089, 0.1045], ["O", 0.4906, 0.0283, 0.6633], ["O", 0.9669, 0.6771, 0.9739], ["N", 0.4978, 0.3122, 0.1278], ["O", 0.6078, 0.8197, 0.6139], ["O", 0.7402, 0.2989, 0.2169], ["Ga", 0.8716, 0.742, 0.3567], ["Ga", 0.461, 0.8777, 0.5582], ["Ga", 0.7098, 0.2136, 0.8861], ["O", 0.0133, 0.0922, 0.3695], ["La", 0.6478, 0.6238, 0.4569], ["O", 0.906, 0.5093, 0.7725], ["O", 0.7009, 0.1176, 0.0273], ["O", 0.4801, 0.0501, 0.1246], ["O", 0.274, 0.6615, 0.3546], ["Ga", 0.4443, 0.4299, 0.2379], ["O", 0.9724, 0.5096, 0.1566], ["Ga", 0.3559, 0.7199, 0.7593], ["Ga", 0.5289, 0.555, 0.694], ["La", 0.2641, 0.3378, 0.0131], ["O", 0.9159, 0.986, 0.7203], ["O", 0.9305, 0.3375, 0.3312], ["O", 0.473, 0.7446, 0.4602], ["O", 0.3832, 0.8071, 0.2002], ["Ga", 0.228, 0.2609, 0.7052], ["Ga", 0.4926, 0.5533, 0.9193], ["O", 0.235, 0.8871, 0.019], ["La", 0.0903, 0.2498, 0.4774], ["Ga", 0.2226, 0.9754, 0.6505], ["O", 0.2378, 0.1245, 0.3621], ["Ga", 0.4184, 0.7109, 0.3183], ["O", 0.7081, 0.4057, 0.4394], ["O", 0.5929, 0.1938, 0.4135], ["O", 0.1473, 0.6117, 0.554], ["La", 0.064, 0.0989, 0.159], ["O", 0.1649, 0.9847, 0.7994], ["N", 0.5499, 0.1884, 0.8772], ["O", 0.224, 0.6979, 0.8481], ["Ga", 0.5396, 0.1732, 0.0475], ["Ga", 0.5219, 0.041, 0.8131], ["O", 0.5503, 0.2621, 0.6217], ["O", 0.7534, 0.5791, 0.942], ["Ga", 0.145, 0.9959, 0.3912], ["O", 0.8419, 0.7948, 0.5383], ["N", 0.8152, 0.2126, 0.7711], ["O", 0.7217, 0.8064, 0.3646], ["O", 0.1202, 0.4831, 0.3448], ["Ga", 0.1052, 0.7644, 0.5396], ["Ga", 0.7882, 0.6131, 0.7939], ["La", 0.0034, 0.1369, 0.8528], ["Ga", 0.5715, 0.1014, 0.5475], ["Ga", 0.211, 0.5749, 0.2436], ["Ga", 0.0164, 0.5578, 0.4496], ["O", 0.7341, 0.3382, 0.9892], ["O", 0.9, 0.7666, 0.1998], ["O", 0.0203, 0.7161, 0.4092], ["La", 0.1089, 0.5063, 0.7224], ["Ga", 0.8016, 0.4358, 0.3063], ["O", 0.0893, 0.3004, 0.7744], ["O", 0.9879, 0.4425, 0.5542], ["Ga", 0.2141, 0.6042, 0.979], ["O", 0.3988, 0.987, 0.8929], ["N", 0.1636, 0.675, 0.1241], ["O", 0.4992, 0.57, 0.3044], ["O", 0.1871, 0.144, 0.9875], ["O", 0.3433, 0.8506, 0.6673], ["Ga", 0.2262, 0.8236, 0.1652], ["La", 0.9166, 0.4485, 0.971], ["O", 0.9725, 0.9745, 0.9934], ["O", 0.2222, 0.3733, 0.5917], ["O", 0.3653, 0.5859, 0.676], ["La", 0.8089, 0.1584, 0.3752], ["O", 0.855, 0.0781, 0.1932], ["O", 0.6199, 0.9274, 0.8689], ["Ga", 0.4897, 0.2949, 0.7689], ["La", 0.0631, 0.8224, 0.8869], ["La", 0.8051, 0.9184, 0.0789], ["O", 0.5372, 0.4426, 0.8081], ["O", 0.9025, 0.2092, 0.5526], ["O", 0.301, 0.4625, 0.1833], ["O", 0.4266, 0.3506, 0.3782]]}, "structure_after_r2scan": {"lattice_angstrom": [[12.156, 0.229, 0.286], [0.229, 11.447, -0.029], [0.286, -0.029, 11.631]], "sites_fractional": [["O", 0.114, 0.2953, 0.1457], ["O", 0.4912, 0.9983, 0.4531], ["O", 0.7786, 0.767, 0.7755], ["O", 0.6607, 0.7853, 0.0949], ["Ga", 0.2544, 0.0077, 0.9221], ["Ga", 0.8915, 0.8317, 0.6791], ["Ga", 0.0333, 0.3984, 0.23], ["Ga", 0.7123, 0.8855, 0.5141], ["O", 0.3458, 0.522, 0.9661], ["La", 0.8184, 0.3875, 0.6255], ["N", 0.161, 0.9068, 0.5166], ["Ga", 0.6213, 0.7982, 0.7702], ["La", 0.3318, 0.5159, 0.4988], ["N", 0.5071, 0.693, 0.8249], ["O", 0.936, 0.2301, 0.0146], ["La", 0.4301, 0.1377, 0.3195], ["Ga", 0.5674, 0.343, 0.4724], ["O", 0.7101, 0.5281, 0.2081], ["O", 0.5669, 0.5393, 0.0508], ["Ga", 0.8242, 0.1006, 0.6537], ["O", 0.0235, 0.7493, 0.6893], ["Ga", 0.647, 0.3959, 0.1171], ["O", 0.1492, 0.929, 0.2411], ["Ga", 0.6852, 0.6301, 0.0808], ["O", 0.8573, 0.5733, 0.3934], ["O", 0.6936, 0.5594, 0.688], ["Ga", 0.996, 0.6724, 0.1369], ["La", 0.4929, 0.8744, 0.04], ["O", 0.1171, 0.4976, 0.9396], ["O", 0.5336, 0.4968, 0.5378], ["O", 0.1971, 0.1338, 0.622], ["N", 0.7249, 0.0428, 0.5491], ["O", 0.3407, 0.2768, 0.8035], ["Ga", 0.8082, 0.1991, 0.0994], ["O", 0.4908, 0.0334, 0.667], ["O", 0.9467, 0.7347, 0.003], ["N", 0.5203, 0.3087, 0.1474], ["O", 0.6013, 0.8127, 0.61], ["O", 0.7582, 0.3071, 0.2118], ["Ga", 0.8722, 0.7423, 0.3792], ["Ga", 0.4633, 0.8785, 0.5541], ["Ga", 0.7072, 0.2176, 0.8854], ["O", 0.0232, 0.0983, 0.3612], ["La", 0.6315, 0.6218, 0.4094], ["O", 0.9053, 0.5063, 0.7757], ["O", 0.7018, 0.1171, 0.0267], ["O", 0.4825, 0.0549, 0.1302], ["O", 0.2675, 0.6532, 0.353], ["Ga", 0.4375, 0.422, 0.2361], ["O", 0.9556, 0.5151, 0.1538], ["Ga", 0.3605, 0.7253, 0.7599], ["Ga", 0.5362, 0.5548, 0.6906], ["La", 0.2418, 0.3346, 0.9936], ["O", 0.9138, 0.9827, 0.7217], ["O", 0.9328, 0.3368, 0.3331], ["O", 0.4653, 0.7507, 0.4445], ["O", 0.3719, 0.7986, 0.1849], ["Ga", 0.2306, 0.2616, 0.7057], ["Ga", 0.4871, 0.5535, 0.923], ["O", 0.2191, 0.8784, 0.009], ["La", 0.0915, 0.2493, 0.4741], ["Ga", 0.2223, 0.973, 0.6422], ["O", 0.2443, 0.124, 0.3685], ["Ga", 0.4005, 0.7122, 0.3122], ["O", 0.7159, 0.396, 0.4381], ["O", 0.601, 0.1922, 0.4105], ["O", 0.154, 0.6079, 0.5536], ["La", 0.0594, 0.0954, 0.147], ["O", 0.1685, 0.9805, 0.7952], ["N", 0.5524, 0.1905, 0.881], ["O", 0.2271, 0.6958, 0.8403], ["Ga", 0.5458, 0.1761, 0.0515], ["Ga", 0.5183, 0.0429, 0.8167], ["O", 0.5514, 0.265, 0.6212], ["O", 0.7757, 0.5844, 0.9579], ["Ga", 0.1502, 0.9971, 0.3851], ["O", 0.8488, 0.8124, 0.5345], ["N", 0.8137, 0.2191, 0.7692], ["O", 0.7189, 0.8007, 0.3764], ["O", 0.1119, 0.4786, 0.337], ["Ga", 0.106, 0.762, 0.5372], ["Ga", 0.7837, 0.6073, 0.8028], ["La", 0.0041, 0.1334, 0.8405], ["Ga", 0.5756, 0.1048, 0.551], ["Ga", 0.2119, 0.564, 0.2423], ["Ga", 0.0167, 0.5532, 0.4505], ["O", 0.7344, 0.343, 0.9882], ["O", 0.908, 0.7762, 0.2264], ["O", 0.02, 0.7111, 0.4189], ["La", 0.1001, 0.5125, 0.7204], ["Ga", 0.8081, 0.4378, 0.3066], ["O", 0.1039, 0.3052, 0.7993], ["O", 0.9932, 0.4391, 0.5574], ["Ga", 0.2173, 0.6089, 0.9766], ["O", 0.3998, 0.985, 0.9003], ["N", 0.158, 0.6679, 0.1267], ["O", 0.4823, 0.5685, 0.2923], ["O", 0.1869, 0.1382, 0.9832], ["O", 0.3453, 0.8558, 0.662], ["Ga", 0.2214, 0.8177, 0.1551], ["La", 0.9201, 0.4332, 0.9683], ["O", 0.9786, 0.9837, 0.9836], ["O", 0.2223, 0.3765, 0.5956], ["O", 0.3815, 0.5935, 0.6704], ["La", 0.8156, 0.1602, 0.3772], ["O", 0.857, 0.0732, 0.1933], ["O", 0.6149, 0.9255, 0.8655], ["Ga", 0.4888, 0.2927, 0.7706], ["La", 0.0663, 0.8237, 0.8804], ["La", 0.8254, 0.898, 0.0818], ["O", 0.5268, 0.4422, 0.8072], ["O", 0.9066, 0.2038, 0.5519], ["O", 0.2969, 0.4393, 0.1878], ["O", 0.4325, 0.3519, 0.3867]]}, "run_times": ["r²SCAN and HSE06 on the channel's crystal in our DFT code (4 atoms): 11 s on 16 vCPUs (Intel Xeon).", "melt, quench and vibrations of the glass with PET-MAD, 6 runs (114 atoms): 2,826 to 3,160 s each on 4 vCPUs (AMD EPYC).", "r²SCAN relaxation of the glass in our DFT code, 6 runs (114 atoms): 248 to 647 s each on 16 vCPUs (AMD EPYC, Intel Xeon).", "levels of the glass in our DFT code, once with HSE06 and twice with dielectric-dependent PBE0, 6 runs (114 atoms): 462 to 918 s each on 16 vCPUs (AMD EPYC, Intel Xeon).", "melt and quench of the insulator on the channel with PET-MAD, 10 runs (298 atoms): 1,394 to 3,611 s each on 16 vCPUs (AMD EPYC).", "r²SCAN relaxation of the stack in our DFT code, 10 runs (388 atoms): 368 to 933 s each on 16 vCPUs (AMD EPYC, Intel Xeon)."]}